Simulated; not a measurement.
{"formula": "BaAgSeF", "space_group": "P4/nmm", "property": "core-level binding energy in X-ray photoemission", "of": {"line": "F 1s"}, "method": {"name": "HSE06 without the valence electrons' spin–orbit coupling, with a core electron taken out of one atom in a supercell of 64 atoms, and the valence electrons relaxed (ΔSCF)", "program": "dft", "known_error": "In our tests without moments, this calculation in HSE06 missed 25 measured lines of B to Ti by 0.45 eV on average, mostly on the low side."}, "notes": ["The hole leaves the supercell charged. The DFT code adds 0.36 eV for its periodic images, with the electrons' permittivity of 4.3 to 5.5 that it gives in r²SCAN.", "Counted from the valence band's top, an energy tells as much of that top as of the atom's charge, and a spectrum that is counted from the Fermi level would lie higher.", "The energies are the calculation's own, with no measured line to set their scale. In the supercell, the DFT code's search for a lower state of the electrons was off. Satellites, vibrations and surfaces are left out.", "The remaining notes are on the crystal's structure and ground state.", "r²SCAN puts Cu's and Ag's filled d levels too high, so such a compound's gap is typically 0.6 to 1.1 eV too narrow, and can close."], "values": {"binding_energy_from_the_valence_band_top_eV": 682.68, "counted_from": "the valence band's top"}, "structure": {"origin_choice": 2, "cell": {"a": 4.354, "c": 9.489}, "sites": [["Ag", "2a", 0.75, 0.25, 0], ["Ba", "2c", 0.25, 0.25, 0.3411], ["Se", "2c", 0.25, 0.25, 0.8185], ["F", "2b", 0.75, 0.25, 0.5]], "relaxed_in": "r²SCAN", "starting_structure": "a calculated one from the Materials Project"}, "ground_state": {"method": "r²SCAN", "program": "dft", "energy_above_hull_meV_per_atom": 0, "magnetic_order": "none"}, "notes_on_the_results": {"notes": ["The same calculation in plain r²SCAN gives 684.00 eV. Part of that difference is the core's own, and alike in all of the element's crystals."]}, "run_times": {"this_property": ["HSE06 single point (8 atoms, 64 k-points): 11 s on 16 vCPUs (AMD EPYC).", "r²SCAN DFPT permittivity and Born charges with their ground state (8 atoms, 100 k-points, further k-points of its own for the field's response): 16 s on 16 vCPUs (AMD EPYC).", "pydefect, image-charge correction: 1 s on 4 vCPUs (Intel Xeon).", "HSE06 ΔSCF core-level binding energy from a ground state and a spin-polarised core-hole run (64 atoms, 2×2×2 k-mesh): 28 min on 32 vCPUs (Intel Xeon).", "r²SCAN single point (8 atoms, 64 k-points): 4 s on 4 vCPUs (AMD EPYC).", "r²SCAN ΔSCF core-level binding energy from a ground state and a spin-polarised core-hole run (64 atoms, 2×2×2 k-mesh): 1.7 min on 16 vCPUs (AMD EPYC).", "Together these used 16 vCPU-hours."]}}